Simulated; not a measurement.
{"formula": "BaCuP", "space_group": "P-6m2", "property": "orbital make-up of the electronic states", "method": {"name": "r²SCAN, with Löwdin's projections of the states", "program": "our DFT code", "known_error": "In our tests on 61 crystals, our DFT code and VASP agreed within 0.05 eV on a centre and 1 point on a share nine times in ten, but another choice of orbitals often changes a share by 10 to 60% of itself, and typically moves a centre by 0.1 eV, or by 0.3 for an early metal's d and 0.7 for a metal's p."}, "notes": ["Our DFT code projects the states on free atoms' orbitals, made orthogonal by Löwdin's method, and our own script averages over energy, so counts and shares are approximate.", "A shell's centre is the mean energy of the middle 80% of its filled states, over all its element's atoms, and its marks are the means around their 10% and 90% points. Its count includes its share of the bonds, so a formally empty shell has one too.", "Energies are from the Fermi level, and states are counted down to −12 eV, or −17 for Ba 5p and P 3p. A shell may have gaps between its marks, so its centre is a mean and needn't be a level. Weight in a distant band can pull a mark far out, and the centre too.", "Densities of states are of both spins, and are converged to about 5%, except beside narrow peaks and in dips. Those at the Fermi level are averaged over about 0.1 eV, so beside a steep edge they take in its tail.", "The rest of the states lies in shells that aren't named, such as most elements' outer s, or in no orbital, as between the atoms. Most metals' empty p shells aren't projected on, so their neighbours' counts and shares take in part of that weight.", "The empty d shell of Ba is projected on for the shares, and not for the counts.", "The d shell of Ba is wide enough to take in part of the neighbours' states, so its weight at the Fermi level can be too high.", "These states are calculated without spin–orbit coupling, which would split Ba 5p."], "caution": "The crystal's structure or ground state is in some doubt; see the notes after the results.", "values": {"filled_shells": {"Ba 5p": {"electrons_per_atom": 6.0, "centre_eV": -13.9, "lower_mark_eV": -14.3, "upper_mark_eV": -13.0}, "Cu 3d": {"electrons_per_atom": 9.8, "centre_eV": -3.24, "lower_mark_eV": -4.0, "upper_mark_eV": -2.1}, "P 3p": {"electrons_per_atom": 4.7, "centre_eV": -2.9, "lower_mark_eV": -4.9, "upper_mark_eV": -1.2}}, "states_at_the_fermi_level_per_eV_per_atom": 0.076, "mean_states_per_eV_per_atom_in_ranges_from_the_fermi_level": {"−1.5 to 0 eV": 0.32, "−0.3 to 0 eV": 0.051, "0 to 0.3 eV": 0.2, "0 to 1.5 eV": 0.43}, "shares_at_the_fermi_level_percent": {"Ba 5d": 58, "P 3p": 18, "Cu 3d": 6, "the rest": 17}, "states_at_the_fermi_level_per_eV_per_atom_of_its_element": {"Ba 5d": 0.13, "Cu 3d": 0.015, "P 3p": 0.042}}, "structure": {"cell": {"a": 4.18, "c": 23.068}, "sites": [["Ba", "1a", 0, 0, 0], ["Ba", "2g", 0, 0, 0.1999], ["Ba", "2g", 0, 0, 0.3998], ["Cu", "1d", "1/3", "2/3", 0.5], ["Cu", "2h", "1/3", "2/3", 0.2997], ["Cu", "2i", "2/3", "1/3", 0.1001], ["P", "1f", "2/3", "1/3", 0.5], ["P", "2h", "1/3", "2/3", 0.1], ["P", "2i", "2/3", "1/3", 0.2999]], "relaxed_in": "r²SCAN", "starting_structure": "a calculated one from the Open Quantum Materials Database"}, "ground_state": {"method": "r²SCAN", "program": "our DFT code", "energy_above_hull_meV_per_atom": 0, "magnetic_order": "none"}, "notes_on_the_results": {"notes": ["Within 1.5 eV of the Fermi level the density of states, per eV and atom and averaged over about 0.1 eV, is highest (1.17) at the lower end of that range. Within 1.5 eV of the Fermi level it is lowest (0.045) at −0.10 eV.", "The remaining notes are on the crystal's structure and ground state.", "The ground state's bands, in r²SCAN, touch or overlap only slightly, and that functional can close a real gap."]}, "run_times": {"this_property": ["Our DFT code, r²SCAN single point with density of states, 2 runs (15 atoms, 300 k-points, 972-point k-mesh for the density of states): 38 to 82 s each on 16 vCPUs.", "Of these, the runs added for the analysis of the shells (methods run: r²SCAN) used 10 vCPU-minutes.", "Of these, the runs added for the analysis of the Fermi level (methods run: r²SCAN) used 22 vCPU-minutes.", "A calculation may also rest on runs that weren't added for it."]}}